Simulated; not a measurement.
{"formula": "Cs2P3Se6", "space_group": "P2_1/c", "property": "orbital make-up of the electronic states", "method": {"name": "r²SCAN+rVV10, with Löwdin's projections of the states", "program": "our DFT code", "known_error": "In our tests on 61 crystals, our DFT code and VASP agreed within 0.05 eV on a centre and 1 point on a share nine times in ten, but another choice of orbitals often changes a share by 10 to 60% of itself, and typically moves a centre by 0.1 eV, or by 0.3 for an early metal's d and 0.7 for a metal's p."}, "notes": ["Our DFT code projects the states on free atoms' orbitals, made orthogonal by Löwdin's method, and our own script averages over energy, so counts and shares are approximate.", "A shell's centre is the mean energy of the middle 80% of its filled states, over all its element's atoms, and its marks are the means around their 10% and 90% points. Its count includes its share of the bonds, so a formally empty shell has one too.", "Energies are from the valence-band top, and states are counted down to −17 eV. A shell may have gaps between its marks, so its centre is a mean and needn't be a level. Weight in a distant band can pull a mark far out, and the centre too.", "The shares of the highest filled and the lowest empty state are means over any states that are degenerate with them. Those within 0.3 eV can differ, since a flatter band nearby can outweigh that state.", "The rest of the states lies in shells that aren't named, such as most elements' outer s, or in no orbital, as between the atoms. Most metals' empty p shells aren't projected on, so their neighbours' counts and shares take in part of that weight.", "The empty d shell of Cs isn't projected on, so the other atoms' shares take in part of that weight.", "These states are calculated without spin–orbit coupling, which would split Cs 5p and Se 4p.", "The remaining notes are on the crystal's structure and ground state.", "The gap in r²SCAN+rVV10 is typically 20 to 30% too narrow, by our tests."], "values": {"filled_shells": {"Cs 5p": {"electrons_per_atom": 6.0, "centre_eV": -7.56, "lower_mark_eV": -7.7, "upper_mark_eV": -7.4}, "P 3p": {"electrons_per_atom": 3.1, "centre_eV": null, "lower_mark_eV": null, "upper_mark_eV": -1.8}, "Se 4p": {"electrons_per_atom": 4.5, "centre_eV": -2.01, "lower_mark_eV": -5.9, "upper_mark_eV": -0.4}}, "shares_within_0.3_eV_of_the_valence_band_top_percent": {"Se 4p": 89, "P 3p": 7, "the rest": 4}, "shares_within_0.3_eV_of_the_conduction_band_bottom_percent": {"Se 4p": 47, "P 3p": 30, "the rest": 24}, "shares_of_the_highest_filled_state_percent": {"Se 4p": 96, "P 3p": 1, "the rest": 3}, "shares_of_the_lowest_empty_state_percent": {"Se 4p": 49, "P 3p": 17, "the rest": 34}}, "structure": {"cell": {"a": 10.903, "b": 10.611, "c": 15.117, "beta": 126.82}, "sites": [["Cs", "4e", 0.1538, 0.5016, 0.1781], ["Cs", "4e", 0.2567, 0.5005, 0.7461], ["P", "4e", 0.1355, 0.701, 0.4419], ["P", "4e", 0.3527, 0.6815, 0.0572], ["P", "4e", 0.4953, 0.5492, 0.5631], ["Se", "4e", 0.0022, 0.2126, 1.0006], ["Se", "4e", 0.0257, 0.7482, 0.2724], ["Se", "4e", 0.2419, 0.5003, 0.4821], ["Se", "4e", 0.2973, 0.0114, 0.5097], ["Se", "4e", 0.4621, 0.7354, 0.2249], ["Se", "4e", 0.4863, 0.7444, 0.4948]], "relaxed_in": "r²SCAN+rVV10", "starting_structure": "a measured one from the Crystallography Open Database"}, "ground_state": {"method": "r²SCAN+rVV10", "program": "our DFT code", "energy_above_hull_meV_per_atom": 0, "magnetic_order": "none"}, "notes_on_the_results": {"notes": ["Part of P 3p lies far down, among the s bands, which pull its lower mark down to −12.9 eV, and can pull its centre too, which comes out at −5.54 eV, so neither is given as a value.", "The highest energy at which Cs 5p holds most of the states is −7.37 eV, and the next band begins 1.65 eV above that."]}, "run_times": {"this_property": ["Our DFT code, r²SCAN+rVV10 single point with density of states (44 atoms, 3×3×3 k-mesh, 180-point k-mesh for the density of states): 10 min on 16 vCPUs (Intel Xeon)."]}}